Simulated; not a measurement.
{"formula": "CdS", "space_group": "F-43m", "property": "self-trapping of a carrier as a small polaron", "of": {"carrier": "electron"}, "method": {"name": "r²SCAN supercell at one k-point, searched from several distortions in PBEsol, with the carrier's self-interaction avoided by taking its energy from an orbital of the distorted, neutral cell and its forces from a run with a twentieth of it", "program": "VASP 6.6.1, with our DFT code for the permittivities", "known_error": "In 34 cases in oxides and halides, of which only three were free holes, it agreed with measurement on whether a carrier traps itself."}, "notes": ["A starting distortion around a single atom was calculated for Cd, and for no other element.", "The remaining notes are on the crystal's structure and ground state.", "The gap in r²SCAN is typically 20 to 30% too narrow, by our tests."], "caution": "Some of these results are doubtful; see the notes after them.", "values": {"trapping_energy_eV": 0.0}, "structure": {"cell": {"a": 5.878}, "sites": [["Cd", "4a", 0, 0, 0], ["S", "4c", 0.25, 0.25, 0.25]], "relaxed_in": "r²SCAN", "starting_structure": "a measured one from the Crystallography Open Database"}, "ground_state": {"method": "r²SCAN", "program": "our DFT code", "energy_above_hull_meV_per_atom": 0, "magnetic_order": "none"}, "notes_on_the_results": {"notes": ["The supercell has 54 atoms, and its images lie 12.5 Å apart. In that cell, at one mean-value k-point, away from Γ, VASP relaxed two starting distortions with PBEsol, in which none bound the electron, and then the likeliest of them with r²SCAN. In r²SCAN, at that k-point, the undistorted cell's lowest empty orbital is 58% on S and 42% on Cd, counting only what lies within spheres about the atoms, which would miss much of it if it is s-like.", "No self-trapped electron was found. From the likeliest starting structure it spread too far to count as localised in both functionals, even when the forces that it exerts on the atoms were artificially increased. So the trapping energy is given as 0. A large polaron, wider than the cell, isn't ruled out.", "Another form of this crystal is 3 meV per atom lower, so this one may be unstable to a distortion that this supercell can't hold."]}, "run_times": {"this_property": ["Our DFT code, r²SCAN single point (2 atoms, 6×6×6 k-mesh): 3 s on 4 vCPUs (AMD EPYC).", "Our DFT code, r²SCAN DFPT Γ-point phonons, permittivity and Born charges with their ground state (2 atoms, 7×7×7 k-mesh, 9×9×9 k-mesh for the density and further k-points of its own for the field's response): 11 s on 4 vCPUs (AMD EPYC)."]}}